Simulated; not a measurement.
{"material": "amorphous Si₀.₉Ca₀.₁O₁.₉ on Si", "family": "amorphous insulators on silicon, germanium and other cubic channels", "design": {"channel": "Si", "host": "Si", "guest": "Ca", "share": 0.1, "nitrogen": 0}, "what": "one periodic stack of amorphous Si₀.₉Ca₀.₁O₁.₉ and Si(001), with two interfaces", "formula": "Ca4O98Si127", "method": "A stack is periodic, with two abrupt interfaces on Si(001), and has no native oxide, interlayer, hydrogen or fixed charge. The insulator has just enough extra anions to take the electrons of the faces' cut bonds. The insulator was melted and quenched between the faces by the learned potential PET-MAD, with every mass set to 25 u, under restraints that keep the channel whole, its back bonds free of anions, the anions apart and the film unpolarised. Then r²SCAN relaxed it for up to about eight steps at one k-point, with the channel's inner planes held, and lined up the two sides by the potentials at their atoms. The insulator's edges are medians over 6 cells of the glass alone, which PET-MAD quenched and r²SCAN relaxed. They are from PBE0 with 1/ε∞ of exact exchange, in one snapshot of PET-MAD's zero-point and 300 K vibrations. The channel's edges are HSE06's at r²SCAN's lattice, with the valence edge raised as spin–orbit coupling raises r²SCAN's. The code is our DFT code, but for the channel's lattice and spin–orbit shift and the glass's ε∞, which are VASP's.", "check_against_measurements": {"summary": "This method failed its check, against internal photoemission from one group on 12 channels and photoemission from seven groups on silicon. Between channels, a change in the insulator's conduction edge over the channel's valence edge was 0.68 eV off (root mean square), where 0.5 was allowed and predicting no change gives 0.70. A change of insulator was 0.69 eV off for electrons, against 0.64, and 0.87 for holes, against 0.92. Without silica, both were about twice as far off as predicting no change. Against internal photoemission, the conduction edges of insulators other than silica lay 0.5 eV too low on silicon, on average, and 0.5 eV too high on germanium. Barriers for holes were 0.7 eV too high on average, and Al₂O₃'s and HfO₂'s on silicon 0.9 to 2.3 eV too high. Nine of the alloy channels weren't compared, SiGe among them. The channel's gap, which the barrier for electrons subtracts, is unchecked, as are the density, the permittivity and the bonds.", "properties": {}}, "caveats": ["The potential feels no long-range field, and it sets where the ions near the interface end up, and so the interface's dipole. Melting eight pairs again in r²SCAN moved their mean barriers by up to 0.7 eV, and the standard errors leave that out.", "A stack has a gap if r²SCAN gives it over 0.3 eV at its one k-point. The others are averaged in, and the mean is unsound if they are the majority.", "By our own rule, a cell is partly crystallised if its cations' strongest Bragg peak is over half a perfect crystal's. Glassy ones have 0.15 to 0.4 of it, and some lie between.", "The hybrid's gaps of these glasses can miss those of real films by about 2 eV either way. Silica's is 9.9 eV against a measured 8.9 (Afanas'ev and Stesmans, 2000)."], "against_photoemission": "This very pair wasn't compared. In the check's SiO₂ on Si, the insulator's conduction edge over the channel's valence edge is 0.11 eV below the median of 3 series of measurements (whose values span 0.2 eV), and the barrier for holes is 1.13 eV above the median of 5 series of measurements (whose values span 0.5 eV). This design may miss by another amount.", "this_stack": {"electron_barrier_ev": 2.831, "hole_barrier_ev": 4.714, "r2scan_gap_at_one_k_point_ev": 0.034}, "mean_of_all_stacks": {"electron_barrier_ev": 2.688, "hole_barrier_ev": 4.856, "percent_with_a_gap": 70.0}, "partly_crystallised": false, "strongest_bragg_peak_of_the_cations": 0.194, "mean_atom_of_the_channel_faces": {"bonds_to_insulator_anions": 2.125, "bonds_to_insulator_cations": 0.0, "bonds_along_the_face": 0.0, "share_with_under_four_bonds": 0.0}, "largest_force_left_ev_angstrom": 0.086, "quench_ps": 13.8, "structure_from_learned_potential": {"lattice_angstrom": [[10.88, 0.0, 0.0], [0.0, 10.88, 0.0], [0.0, 0.0, 32.44]], "sites_fractional": [["Si", 0.0165, 0.0181, 0.4104], ["Si", 0.2427, 0.2009, 0.4261], ["Si", 0.0031, 0.5345, 0.4219], ["Si", 0.2111, 0.7439, 0.4245], ["Si", 0.5886, 0.0318, 0.4448], ["Si", 0.7273, 0.2486, 0.4089], ["Si", 0.5195, 0.5253, 0.4134], ["Si", 0.7258, 0.7281, 0.4159], ["Si", 0.1264, 0.3715, 0.3876], ["Si", 0.3807, 0.1144, 0.3779], ["Si", 0.1241, 0.8723, 0.3731], ["Si", 0.3625, 0.6362, 0.3817], ["Si", 0.6184, 0.3857, 0.3697], ["Si", 0.871, 0.1294, 0.3735], ["Si", 0.6126, 0.8894, 0.3843], ["Si", 0.8729, 0.6293, 0.374], ["Si", 0.0055, 0.257, 0.3371], ["Si", 0.2533, 0.0008, 0.3348], ["Si", 0.9982, 0.751, 0.3329], ["Si", 0.248, 0.4971, 0.3397], ["Si", 0.493, 0.2466, 0.3347], ["Si", 0.7453, 0.9959, 0.3363], ["Si", 0.4941, 0.7563, 0.3388], ["Si", 0.7534, 0.5029, 0.3323], ["Si", 0.125, 0.125, 0.2935], ["Si", 0.375, 0.375, 0.2935], ["Si", 0.125, 0.625, 0.2935], ["Si", 0.375, 0.875, 0.2935], ["Si", 0.625, 0.125, 0.2935], ["Si", 0.875, 0.375, 0.2935], ["Si", 0.625, 0.625, 0.2935], ["Si", 0.875, 0.875, 0.2935], ["Si", 0.0, 0.0, 0.2515], ["Si", 0.25, 0.25, 0.2515], ["Si", 0.0, 0.5, 0.2515], ["Si", 0.25, 0.75, 0.2515], ["Si", 0.5, 0.0, 0.2515], ["Si", 0.75, 0.25, 0.2515], ["Si", 0.5, 0.5, 0.2515], ["Si", 0.75, 0.75, 0.2515], ["Si", 0.125, 0.375, 0.2096], ["Si", 0.375, 0.125, 0.2096], ["Si", 0.125, 0.875, 0.2096], ["Si", 0.375, 0.625, 0.2096], ["Si", 0.625, 0.375, 0.2096], ["Si", 0.875, 0.125, 0.2096], ["Si", 0.625, 0.875, 0.2096], ["Si", 0.875, 0.625, 0.2096], ["Si", 0.0, 0.25, 0.1677], ["Si", 0.25, 0.0, 0.1677], ["Si", 0.0, 0.75, 0.1677], ["Si", 0.25, 0.5, 0.1677], ["Si", 0.5, 0.25, 0.1677], ["Si", 0.75, 0.0, 0.1677], ["Si", 0.5, 0.75, 0.1677], ["Si", 0.75, 0.5, 0.1677], ["Si", 0.125, 0.125, 0.1258], ["Si", 0.375, 0.375, 0.1258], ["Si", 0.125, 0.625, 0.1258], ["Si", 0.375, 0.875, 0.1258], ["Si", 0.625, 0.125, 0.1258], ["Si", 0.875, 0.375, 0.1258], ["Si", 0.625, 0.625, 0.1258], ["Si", 0.875, 0.875, 0.1258], ["Si", 0.0037, 0.9973, 0.0844], ["Si", 0.2527, 0.2492, 0.0812], ["Si", 0.0023, 0.496, 0.0802], ["Si", 0.2489, 0.754, 0.0858], ["Si", 0.4984, 0.0016, 0.0849], ["Si", 0.7439, 0.2589, 0.086], ["Si", 0.5034, 0.4982, 0.083], ["Si", 0.7553, 0.7451, 0.0825], ["Si", 0.1305, 0.3663, 0.0351], ["Si", 0.3828, 0.125, 0.0395], ["Si", 0.1391, 0.8834, 0.0414], ["Si", 0.3704, 0.6264, 0.0459], ["Si", 0.6396, 0.387, 0.0394], ["Si", 0.8676, 0.1258, 0.05], ["Si", 0.6248, 0.8763, 0.045], ["Si", 0.8761, 0.6217, 0.0369], ["Si", 0.9862, 0.2254, 0.0016], ["Si", 0.2939, 0.9726, 0.9943], ["Si", 0.0239, 0.7502, 0.0005], ["Si", 0.2268, 0.5412, 0.9992], ["Si", 0.5268, 0.2415, 0.0008], ["Si", 0.7229, 0.0306, 0.0071], ["Si", 0.4901, 0.7584, 0.0059], ["Si", 0.8007, 0.4466, 0.9811], ["O", 0.369, 0.1222, 0.5501], ["Si", 0.3407, 0.4183, 0.6295], ["Si", 0.4273, 0.6059, 0.5664], ["Si", 0.196, 0.0863, 0.8245], ["O", 0.3721, 0.0481, 0.708], ["O", 0.2594, 0.6766, 0.7837], ["O", 0.2126, 0.6196, 0.8929], ["O", 0.8096, 0.2123, 0.8998], ["Si", 0.5456, 0.8512, 0.8021], ["Si", 0.1669, 0.7421, 0.6719], ["O", 0.6836, 0.4543, 0.499], ["O", 0.7183, 0.0007, 0.4686], ["O", 0.7613, 0.6098, 0.7801], ["O", 0.0565, 0.7962, 0.5544], ["O", 0.121, 0.6422, 0.9864], ["Si", 0.2077, 0.4609, 0.7034], ["O", 0.8202, 0.8114, 0.6693], ["O", 0.8048, 0.7527, 0.5768], ["O", 0.9535, 0.6262, 0.8794], ["O", 0.1367, 0.0371, 0.6849], ["O", 0.0822, 0.3174, 0.5637], ["O", 0.6258, 0.1321, 0.9884], ["O", 0.3702, 0.2824, 0.6126], ["O", 0.1569, 0.2181, 0.8376], ["O", 0.6086, 0.9371, 0.667], ["O", 0.2899, 0.6725, 0.561], ["Si", 0.4429, 0.3103, 0.9106], ["O", 0.8986, 0.4261, 0.7698], ["O", 0.5724, 0.6771, 0.9729], ["Ca", 0.9454, 0.0033, 0.6912], ["O", 0.8833, 0.0177, 0.7517], ["O", 0.5515, 0.7084, 0.7872], ["Si", 0.5361, 0.4244, 0.499], ["O", 0.453, 0.9134, 0.7678], ["Si", 0.8703, 0.2941, 0.7494], ["O", 0.3381, 0.4241, 0.6801], ["Si", 0.5862, 0.2809, 0.771], ["O", 0.5035, 0.8887, 0.8472], ["O", 0.5445, 0.7016, 0.5638], ["O", 0.7002, 0.6387, 0.8994], ["O", 0.3924, 0.4387, 0.8927], ["O", 0.8816, 0.2975, 0.6992], ["O", 0.9655, 0.4139, 0.6267], ["O", 0.8014, 0.3098, 0.4467], ["O", 0.9224, 0.9984, 0.9018], ["O", 0.7938, 0.4344, 0.8779], ["Si", 0.9159, 0.8499, 0.5652], ["Si", 0.8318, 0.5661, 0.9005], ["O", 0.6319, 0.7163, 0.6355], ["O", 0.9579, 0.9481, 0.4514], ["O", 0.1299, 0.0994, 0.4314], ["Si", 0.3208, 0.0658, 0.9053], ["O", 0.5219, 0.1465, 0.7616], ["O", 0.008, 0.1054, 0.9701], ["O", 0.7649, 0.0822, 0.6333], ["O", 0.2999, 0.0858, 0.7878], ["Ca", 0.9967, 0.3211, 0.8439], ["O", 0.2786, 0.84, 0.6802], ["Si", 0.9531, 0.0738, 0.7891], ["O", 0.8989, 0.3539, 0.5175], ["O", 0.2525, 0.0116, 0.8653], ["O", 0.536, 0.1175, 0.612], ["O", 0.8457, 0.7842, 0.7455], ["Si", 0.5673, 0.9476, 0.8877], ["Si", 0.5848, 0.6998, 0.9231], ["O", 0.9066, 0.5176, 0.4609], ["Si", 0.9379, 0.9827, 0.951], ["Si", 0.8913, 0.1038, 0.6078], ["Si", 0.8318, 0.9087, 0.4751], ["Si", 0.8219, 0.0796, 0.8767], ["Ca", 0.138, 0.971, 0.4985], ["O", 0.7903, 0.7743, 0.4593], ["O", 0.6983, 0.3828, 0.9498], ["O", 0.6103, 0.8442, 0.9193], ["Ca", 0.396, 0.7189, 0.7396], ["O", 0.24, 0.8256, 0.4635], ["O", 0.4854, 0.0501, 0.4814], ["O", 0.6251, 0.6234, 0.4292], ["O", 0.2547, 0.0244, 0.9489], ["O", 0.9012, 0.3367, 0.9842], ["O", 0.4624, 0.3019, 0.9605], ["Si", 0.8905, 0.5696, 0.7588], ["O", 0.1987, 0.4627, 0.7527], ["O", 0.8571, 0.5518, 0.9501], ["O", 0.9965, 0.8489, 0.9624], ["O", 0.3911, 0.8583, 0.9861], ["O", 0.3022, 0.2049, 0.4737], ["O", 0.8749, 0.1077, 0.8316], ["Si", 0.088, 0.546, 0.8783], ["Si", 0.1561, 0.5762, 0.7853], ["Si", 0.9787, 0.2424, 0.5368], ["O", 0.6899, 0.8745, 0.7918], ["O", 0.3151, 0.0417, 0.628], ["O", 0.4781, 0.4458, 0.4537], ["Si", 0.4173, 0.1667, 0.5041], ["O", 0.1089, 0.6343, 0.4351], ["O", 0.1455, 0.7288, 0.6232], ["Si", 0.3926, 0.1397, 0.6006], ["O", 0.2016, 0.6097, 0.6911], ["O", 0.6293, 0.7431, 0.7175], ["O", 0.337, 0.2125, 0.9006], ["O", 0.1172, 0.5128, 0.8292], ["Si", 0.6566, 0.7668, 0.589], ["O", 0.1083, 0.361, 0.6866], ["O", 0.8892, 0.5874, 0.7069], ["O", 0.4558, 0.5113, 0.5293], ["O", 0.6111, 0.1687, 0.4267], ["O", 0.0215, 0.6296, 0.7705], ["O", 0.6394, 0.9158, 0.5874], ["O", 0.4627, 0.0236, 0.9106], ["Si", 0.8192, 0.4128, 0.4817], ["O", 0.6858, 0.0246, 0.8743], ["Si", 0.3393, 0.5653, 0.9115], ["O", 0.5102, 0.2814, 0.5111], ["Si", 0.0739, 0.4363, 0.5924], ["O", 0.0797, 0.0097, 0.8044], ["Si", 0.1451, 0.6877, 0.5756], ["O", 0.7979, 0.9768, 0.9681], ["O", 0.2038, 0.4542, 0.6154], ["O", 0.8732, 0.1829, 0.5676], ["Si", 0.2706, 0.9985, 0.6753], ["O", 0.4504, 0.6635, 0.9052], ["O", 0.7313, 0.2522, 0.7592], ["O", 0.0617, 0.566, 0.5678], ["O", 0.0411, 0.1386, 0.5113], ["O", 0.9766, 0.2186, 0.7734], ["Si", 0.6698, 0.8019, 0.6743], ["Si", 0.6335, 0.0155, 0.6249], ["O", 0.315, 0.529, 0.9596], ["Si", 0.407, 0.0539, 0.7566], ["O", 0.9385, 0.9619, 0.5985], ["Si", 0.9843, 0.3142, 0.6638], ["O", 0.0387, 0.7892, 0.6924], ["O", 0.8746, 0.911, 0.5224], ["O", 0.4272, 0.5255, 0.6091], ["O", 0.0585, 0.4216, 0.9005], ["Si", 0.7166, 0.3285, 0.9034], ["O", 0.5787, 0.2907, 0.889], ["Si", 0.7049, 0.7436, 0.7652], ["Si", 0.9034, 0.7356, 0.7035], ["O", 0.9794, 0.1767, 0.6408]]}, "structure_after_r2scan": {"lattice_angstrom": [[10.88, 0.0, 0.0], [0.0, 10.88, 0.0], [0.0, 0.0, 32.44]], "sites_fractional": [["Si", 0.016, 0.0112, 0.4094], ["Si", 0.2443, 0.1932, 0.4251], ["Si", 0.004, 0.5275, 0.4217], ["Si", 0.2099, 0.7377, 0.424], ["Si", 0.5971, 0.0174, 0.4448], ["Si", 0.7307, 0.2394, 0.4106], ["Si", 0.5207, 0.5193, 0.4142], ["Si", 0.7284, 0.7196, 0.4159], ["Si", 0.1278, 0.3672, 0.3875], ["Si", 0.3821, 0.1109, 0.3765], ["Si", 0.124, 0.8664, 0.3727], ["Si", 0.3632, 0.6307, 0.3826], ["Si", 0.6217, 0.3798, 0.3715], ["Si", 0.8725, 0.126, 0.3734], ["Si", 0.6165, 0.8822, 0.3843], ["Si", 0.8744, 0.6231, 0.3736], ["Si", 0.0053, 0.2551, 0.3369], ["Si", 0.2508, 0.9983, 0.3344], ["Si", 0.9965, 0.7482, 0.3325], ["Si", 0.2477, 0.4957, 0.3395], ["Si", 0.4945, 0.246, 0.3347], ["Si", 0.7447, 0.9941, 0.3363], ["Si", 0.4931, 0.7529, 0.3391], ["Si", 0.7514, 0.4996, 0.3324], ["Si", 0.125, 0.125, 0.2935], ["Si", 0.375, 0.375, 0.2935], ["Si", 0.125, 0.625, 0.2935], ["Si", 0.375, 0.875, 0.2935], ["Si", 0.625, 0.125, 0.2935], ["Si", 0.875, 0.375, 0.2935], ["Si", 0.625, 0.625, 0.2935], ["Si", 0.875, 0.875, 0.2935], ["Si", 0.0, 0.0, 0.2515], ["Si", 0.25, 0.25, 0.2515], ["Si", 0.0, 0.5, 0.2515], ["Si", 0.25, 0.75, 0.2515], ["Si", 0.5, 0.0, 0.2515], ["Si", 0.75, 0.25, 0.2515], ["Si", 0.5, 0.5, 0.2515], ["Si", 0.75, 0.75, 0.2515], ["Si", 0.125, 0.375, 0.2096], ["Si", 0.375, 0.125, 0.2096], ["Si", 0.125, 0.875, 0.2096], ["Si", 0.375, 0.625, 0.2096], ["Si", 0.625, 0.375, 0.2096], ["Si", 0.875, 0.125, 0.2096], ["Si", 0.625, 0.875, 0.2096], ["Si", 0.875, 0.625, 0.2096], ["Si", 0.0, 0.25, 0.1677], ["Si", 0.25, 0.0, 0.1677], ["Si", 0.0, 0.75, 0.1677], ["Si", 0.25, 0.5, 0.1677], ["Si", 0.5, 0.25, 0.1677], ["Si", 0.75, 0.0, 0.1677], ["Si", 0.5, 0.75, 0.1677], ["Si", 0.75, 0.5, 0.1677], ["Si", 0.125, 0.125, 0.1258], ["Si", 0.375, 0.375, 0.1258], ["Si", 0.125, 0.625, 0.1258], ["Si", 0.375, 0.875, 0.1258], ["Si", 0.625, 0.125, 0.1258], ["Si", 0.875, 0.375, 0.1258], ["Si", 0.625, 0.625, 0.1258], ["Si", 0.875, 0.875, 0.1258], ["Si", 0.0047, 0.9949, 0.0848], ["Si", 0.253, 0.2478, 0.0817], ["Si", 0.002, 0.4942, 0.0804], ["Si", 0.2495, 0.7522, 0.0862], ["Si", 0.4987, 0.0004, 0.0845], ["Si", 0.7457, 0.2566, 0.0853], ["Si", 0.5065, 0.4961, 0.0819], ["Si", 0.754, 0.7468, 0.0839], ["Si", 0.1282, 0.3624, 0.036], ["Si", 0.3794, 0.1219, 0.0391], ["Si", 0.1399, 0.8816, 0.0417], ["Si", 0.3666, 0.6203, 0.0465], ["Si", 0.64, 0.3791, 0.036], ["Si", 0.8654, 0.118, 0.0502], ["Si", 0.6227, 0.8699, 0.045], ["Si", 0.8836, 0.6343, 0.0407], ["Si", 0.9877, 0.2164, 0.0032], ["Si", 0.2923, 0.9673, 0.9952], ["Si", 0.0279, 0.7487, 0.0008], ["Si", 0.2229, 0.5337, 0.0007], ["Si", 0.5238, 0.2303, 0.9995], ["Si", 0.7215, 0.0215, 0.0073], ["Si", 0.4846, 0.7517, 0.0074], ["Si", 0.7813, 0.4032, 0.9775], ["O", 0.3748, 0.104, 0.5493], ["Si", 0.342, 0.3901, 0.6316], ["Si", 0.4304, 0.5791, 0.5691], ["Si", 0.1937, 0.0647, 0.8227], ["O", 0.3725, 0.0158, 0.7083], ["O", 0.2529, 0.6512, 0.7848], ["O", 0.1984, 0.599, 0.8948], ["O", 0.8066, 0.2, 0.8767], ["Si", 0.5433, 0.823, 0.8034], ["Si", 0.1682, 0.7125, 0.673], ["O", 0.6839, 0.442, 0.4994], ["O", 0.7249, 0.9905, 0.4704], ["O", 0.7541, 0.5768, 0.7783], ["O", 0.0605, 0.7696, 0.5561], ["O", 0.1198, 0.6368, 0.9863], ["Si", 0.2069, 0.4322, 0.7056], ["O", 0.8231, 0.7917, 0.6715], ["O", 0.8096, 0.7303, 0.5766], ["O", 0.9397, 0.6087, 0.8841], ["O", 0.1448, 0.0085, 0.6782], ["O", 0.0827, 0.2913, 0.5645], ["O", 0.6198, 0.1173, 0.9886], ["O", 0.3727, 0.2542, 0.6148], ["O", 0.1466, 0.1951, 0.8346], ["O", 0.6117, 0.9162, 0.6662], ["O", 0.294, 0.6474, 0.5638], ["Si", 0.4366, 0.2958, 0.9081], ["O", 0.8967, 0.3964, 0.7675], ["O", 0.5608, 0.6615, 0.9749], ["Ca", 0.9556, 0.9741, 0.6829], ["O", 0.9003, 0.9831, 0.7434], ["O", 0.5485, 0.6803, 0.7881], ["Si", 0.5374, 0.4084, 0.499], ["O", 0.4471, 0.8837, 0.7699], ["Si", 0.8638, 0.2632, 0.7486], ["O", 0.3368, 0.394, 0.6822], ["Si", 0.5745, 0.2548, 0.7595], ["O", 0.5055, 0.8614, 0.8488], ["O", 0.5483, 0.6736, 0.5659], ["O", 0.6855, 0.6332, 0.8999], ["O", 0.3866, 0.4269, 0.8921], ["O", 0.8819, 0.265, 0.6986], ["O", 0.9676, 0.3917, 0.6276], ["O", 0.8031, 0.29, 0.4507], ["O", 0.9241, 0.9978, 0.9019], ["O", 0.7737, 0.4274, 0.8759], ["Si", 0.9218, 0.8267, 0.5646], ["Si", 0.8117, 0.5518, 0.9022], ["O", 0.6395, 0.694, 0.6362], ["O", 0.9616, 0.9404, 0.4509], ["O", 0.1324, 0.0906, 0.4296], ["Si", 0.3133, 0.0548, 0.9044], ["O", 0.5259, 0.1122, 0.7604], ["O", 0.0101, 0.0995, 0.9704], ["O", 0.7697, 0.0585, 0.6316], ["O", 0.3042, 0.0687, 0.7881], ["Ca", 0.9925, 0.3043, 0.8424], ["O", 0.2829, 0.8084, 0.6798], ["Si", 0.9533, 0.0328, 0.7849], ["O", 0.899, 0.3492, 0.5207], ["O", 0.2462, 0.9951, 0.8649], ["O", 0.5454, 0.0976, 0.6098], ["O", 0.8447, 0.7532, 0.7481], ["Si", 0.5605, 0.9302, 0.8891], ["Si", 0.5698, 0.6877, 0.9255], ["O", 0.9072, 0.5029, 0.4603], ["Si", 0.9384, 0.9786, 0.9512], ["Si", 0.8939, 0.0829, 0.6053], ["Si", 0.8383, 0.8972, 0.4751], ["Si", 0.8204, 0.05, 0.8706], ["Ca", 0.1502, 0.9756, 0.4942], ["O", 0.7953, 0.7638, 0.459], ["O", 0.7096, 0.3172, 0.9437], ["O", 0.591, 0.8334, 0.9244], ["Ca", 0.3925, 0.6869, 0.7413], ["O", 0.2402, 0.8191, 0.4633], ["O", 0.4895, 0.032, 0.4803], ["O", 0.6268, 0.6168, 0.4301], ["O", 0.2529, 0.0143, 0.9488], ["O", 0.9072, 0.3287, 0.9846], ["O", 0.4644, 0.2874, 0.9574], ["Si", 0.8852, 0.5405, 0.7572], ["O", 0.1948, 0.4354, 0.755], ["O", 0.8206, 0.526, 0.9519], ["O", 0.9965, 0.8437, 0.962], ["O", 0.3889, 0.8529, 0.9867], ["O", 0.3022, 0.1833, 0.4738], ["O", 0.8632, 0.0254, 0.8249], ["Si", 0.0727, 0.5272, 0.8807], ["Si", 0.1494, 0.5511, 0.7867], ["Si", 0.976, 0.2294, 0.5353], ["O", 0.6864, 0.8459, 0.7918], ["O", 0.3324, 0.0082, 0.6266], ["O", 0.4774, 0.4408, 0.4548], ["Si", 0.4218, 0.1482, 0.5027], ["O", 0.1064, 0.6295, 0.4358], ["O", 0.1424, 0.6969, 0.6249], ["Si", 0.4005, 0.115, 0.5997], ["O", 0.2033, 0.5811, 0.693], ["O", 0.6282, 0.7219, 0.7177], ["O", 0.3256, 0.2019, 0.8993], ["O", 0.1038, 0.4955, 0.8311], ["Si", 0.6617, 0.7417, 0.5893], ["O", 0.1072, 0.3332, 0.6882], ["O", 0.8861, 0.5643, 0.7058], ["O", 0.4565, 0.4837, 0.5324], ["O", 0.6153, 0.1554, 0.4267], ["O", 0.0163, 0.5999, 0.7694], ["O", 0.6419, 0.8903, 0.587], ["O", 0.4574, 0.0183, 0.9069], ["Si", 0.8207, 0.4007, 0.4829], ["O", 0.6844, 0.0001, 0.8778], ["Si", 0.3283, 0.549, 0.9126], ["O", 0.5142, 0.2633, 0.5084], ["Si", 0.0763, 0.4106, 0.5931], ["O", 0.0866, 0.9829, 0.7998], ["Si", 0.1479, 0.6614, 0.5768], ["O", 0.7984, 0.9721, 0.9678], ["O", 0.2056, 0.4247, 0.6167], ["O", 0.8732, 0.1608, 0.5651], ["Si", 0.2795, 0.9662, 0.6729], ["O", 0.4358, 0.6518, 0.9071], ["O", 0.7227, 0.228, 0.7568], ["O", 0.0671, 0.5388, 0.568], ["O", 0.035, 0.1336, 0.5059], ["O", 0.9579, 0.1848, 0.7765], ["Si", 0.6724, 0.7815, 0.675], ["Si", 0.6381, 0.9921, 0.6237], ["O", 0.3066, 0.5095, 0.9603], ["Si", 0.4067, 0.0243, 0.7568], ["O", 0.9437, 0.9407, 0.5977], ["Si", 0.9851, 0.2887, 0.6637], ["O", 0.0418, 0.762, 0.6943], ["O", 0.8838, 0.8909, 0.5221], ["O", 0.4287, 0.499, 0.6122], ["O", 0.0424, 0.3998, 0.9008], ["Si", 0.7098, 0.3029, 0.8942], ["O", 0.5674, 0.2735, 0.8828], ["Si", 0.7008, 0.7144, 0.7655], ["Si", 0.9044, 0.7132, 0.7054], ["O", 0.9826, 0.1552, 0.6383]]}, "definitions": "The barrier for holes is the channel's valence edge less the insulator's, and that for electrons is the insulator's conduction edge less the channel's. By our own rule, the glass's valence edge passes over one filled level for every 20 anions, which in oxides usually puts it 0.2 to 0.7 eV under the highest, and with nitrogen can put it further. Its conduction edge passes over up to as many empty levels that are spread over fewer than ten atoms.", "run_times": ["r²SCAN and HSE06 on the channel's crystal in our DFT code (8 atoms): 26 s on 16 vCPUs (Intel Xeon).", "melt, quench and vibrations of the glass with PET-MAD, 6 runs (116 atoms): 1,632 to 4,626 s each on 4 vCPUs (AMD EPYC, Intel Xeon).", "r²SCAN relaxation of the glass in our DFT code, 6 runs (116 atoms): 121 to 606 s each on 16 vCPUs (AMD EPYC, Intel Xeon).", "levels of the glass in our DFT code, once with HSE06 and twice with dielectric-dependent PBE0, 6 runs (116 atoms): 192 to 542 s each on 16 vCPUs (AMD EPYC, Intel Xeon).", "melt and quench of the insulator on the channel with PET-MAD, 10 runs (229 atoms): 772 to 1,442 s each on 16 vCPUs (AMD EPYC, Intel Xeon).", "r²SCAN relaxation of the stack in our DFT code, 10 runs (229 atoms): 102 to 323 s each on 16 vCPUs (AMD EPYC, Intel Xeon)."]}